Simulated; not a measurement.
{"formula": "Ca3ZnGe5O14", "space_group": "P321", "property": "lattice thermal conductivity", "of": {"temperature_K": 600}, "method": {"name": "the phonons' Boltzmann equation with three-phonon, four-phonon and isotope scattering, and wave-like tunnelling between branches, on forces from r²SCAN", "program": "The DFT code, phono3py 4.13 and FourPhonon 1.3, with our own scripts for the force constants", "known_error": "In our tests near 300 K, some in PBEsol, crystals that were too anharmonic for this method or had imaginary modes came out at 0.3 to 4 times the measured value."}, "notes": ["The crystal is taken as perfectly ordered, and any mixing of its elements on one kind of site, as in a solid solution, would usually lower the conductivity, and greatly if their masses differ widely.", "An element's sites are numbered in the order in which the structure lists them.", "Wavevectors q are in the reciprocal axes of the conventional cell.", "The remaining notes are on the crystal's structure and ground state.", "The gap in r²SCAN is typically 20 to 30% too narrow, by our tests."], "caution": "Some of these results are doubtful; see the notes after them.", "values": {"conductivity_W_per_m_K": null}, "structure": {"cell": {"a": 8.013, "c": 5.071}, "sites": [["Ca", "3e", 0.4138, 0, 0], ["Zn", "1a", 0, 0, 0], ["Ge", "2d", "1/3", "2/3", 0.5229], ["Ge", "3f", 0.7598, 0, 0.5], ["O", "2d", "1/3", "2/3", 0.1864], ["O", "6g", 0.0845, 0.2318, 0.258], ["O", "6g", 0.1434, 0.6797, 0.6848]], "relaxed_in": "r²SCAN", "starting_structure": "a calculated one from the Alexandria database"}, "ground_state": {"method": "r²SCAN", "program": "dft", "energy_above_hull_meV_per_atom": 25, "magnetic_order": "none"}, "notes_on_the_results": {"notes": ["The conductivity isn't settled, since at 600 K the calculated widths of its phonons are on average 9.1% of their frequencies, and we trust this perturbation theory only up to 8%. The fitted force constants give no imaginary phonon.", "The solution itself came to 1.27 W/(m K), as a mean over directions. That and the figures below may be far off, and count as no values. In our tests, crystals that were too anharmonic mostly came out at 0.4 to 0.9 times their measured conductivities, but CuI at 4 times. The force constants were fitted to the forces in 62 randomly displaced supercells, with Born charges found by perturbation theory with r²SCAN.", "By direction, the solution came to 1.23 W/(m K) in the plane of a and b, and 1.35 along c.", "The heat capacity is 3.09 MJ/(m³ K). In displacements as large as classical thermal motion's, the cubic forces are 21% of the harmonic ones. The strongest bonds set that figure, which says little of a loosely held atom. Over all the modes, most of which carry little heat, the phonons' widths are on average 9.1% of their frequencies. Four-phonon collisions make 24% of the scattering of those that carry the heat.", "Half of the heat is carried by phonons below 73 cm⁻¹, and nine tenths below 401, in a spectrum that reaches 871 and whose widest gap runs from 605 to 707. Half is carried by free paths of over 0.98 nm, in modes that hold 2.1% of the heat capacity. Half is carried by phonons that are faster than 2.0 km/s, and half by those that live longer than 0.53 ps. These medians follow whichever modes still carry the heat, so more scattering can raise them.", "By frequency, in steps of 100 cm⁻¹ from zero, the shares of the heat are 60, 16, 8, 6, 3, 1, 0 and 4%, with 2% above 800. By branch, counted from the lowest at each wavevector, the first 6 carry 13, 22, 16, 5, 3 and 3%, and the other 63 together 39%.", "These are the 8 modes with the largest shares of the heat on this mesh of 225 wavevectors, each with its number of equivalent wavevectors, its frequency, speed and lifetime, and their joint share: branch 3 at q = (1/5, 0, 0), ×6, 50 cm⁻¹, 4.6 km/s, 1.4 ps, 6.2%; branch 3 at q = (0, 0, 1/9), ×2, 49 cm⁻¹, 5.9 km/s, 3.0 ps, 5.6%; branch 2 at q = (1/5, 0, 1/9), ×6, 38 cm⁻¹, 2.9 km/s, 2.3 ps, 3.3%; branch 2 at q = (1/5, 0, 0), ×6, 27 cm⁻¹, 2.5 km/s, 2.4 ps, 3.3%; branch 2 at q = (0, 1/5, 1/9), ×6, 38 cm⁻¹, 3.1 km/s, 1.9 ps, 3.3%; branch 2 at q = (0, 0, 1/9), ×2, 22 cm⁻¹, 3.0 km/s, 5.6 ps, 2.7%; branch 1 at q = (1/5, 0, 0), ×6, 23 cm⁻¹, 2.2 km/s, 1.7 ps, 1.9%; branch 1 at q = (0, 0, 1/9), ×2, 20 cm⁻¹, 2.6 km/s, 4.4 ps, 1.7%. The modes nearest Γ also stand for the longer waves that the mesh misses, so their shares, and those of the lowest frequencies, depend on the mesh. The four-phonon rates are sampled at random, so the lifetime and share of a mode that is scattered mostly that way can be far off.", "It would be 11% higher without four-phonon scattering, the same with one isotope of each element, and the same by relaxation times, which treat every collision as resisting the flow. Tunnelling between modes gives 72% of it, or 0.91 W/(m K), which is left out of the shares of the heat above. Our own correction for the longest sound waves, which phono3py's mesh samples poorly, gives 3% of the conductivity. In grains of 100 nm, whose walls scatter every phonon, it is 1.26 W/(m K), or 99% as much. That includes 0.91 W/(m K) of tunnelling, which was calculated again with the walls' scattering added to the modes' widths. Of the heat in those grains, tunnelling aside, half is carried below 78 cm⁻¹ and nine tenths below 406, and the lowest three branches carry 49%. With tunnelling, the conductivity within such a grain is 1.22 W/(m K) along a, 1.22 along b and 1.33 along c. Tunnelling isn't calculated again for the mean values without four-phonon scattering and with one isotope of each element, but is held at 0.91 W/(m K).", "By the fitted force constants, the lowest optical mode at Γ is 74 cm⁻¹, with 72% of its kinetic energy on O (49% on O3 and 21% on O2) and 20% on Ge (13% on Ge2); and the lowest mode of the waves that double the cell, at M, is 44 cm⁻¹, with 49% of its kinetic energy on Ge (33% on Ge2 and 15% on Ge1), 30% on O (17% on O2 and 12% on O3) and 15% on Ca. A mode can be low because its atoms are heavy, so these shares needn't show which atom is held most loosely.", "At 600 K its phonons are strongly damped. Heat then also shifts their frequencies, which is left out, and can change the value by a third or more.", "A separate calculation of its harmonic spectrum, by frozen waves, found no imaginary mode at its own wavevectors."]}, "run_times": {"this_property": ["Drawing of randomly displaced supercells: 2 s on 4 vCPUs (Intel Xeon).", "r²SCAN single point, 56 runs: from 8 s (69 atoms, 6 k-points) to 31 s (115 atoms, 2×2×2 k-mesh) on 16 vCPUs (AMD EPYC), summing to 13 min.", "r²SCAN single point, 10 runs: from 17 s to 23 s (both of those: 69 atoms, 4 k-points) on 4 vCPUs (AMD EPYC), summing to 3.4 min.", "r²SCAN DFPT permittivity and Born charges with their ground state (23 atoms, 36 k-points, further k-points of its own for the field's response): 24 s on 16 vCPUs (AMD EPYC).", "phono3py and FourPhonon, phonon Boltzmann transport with three-phonon scattering and randomly sampled four-phonon processes, after a fit of force constants to given forces (23 atoms, 225 three-phonon q-points): 4.3 min on 16 vCPUs (AMD EPYC).", "Together these used 5.0 vCPU-hours."]}}